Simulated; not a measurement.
{"formula": "InGaO3", "space_group": "P6_3/mmc", "property": "relaxed structure and ground state", "method": {"name": "revPBE+D3", "program": "dft", "in_general": "The crystal is relaxed with density functional theory in a plane-wave PAW code, using revPBE+D3, with spin. That is revPBE, a GGA functional, with the D3(BJ) correction for dispersion forces. DFT starts from a learned potential's guess (PET-MAD or PET-OMat) where that lies near the starting structure, and from the starting structure too where the guess goes far. A few collinear magnetic orders are tried wherever a moment survives, and the relaxation keeps the starting symmetry unless such an order lowers it. All this is at 0 K, for perfectly ordered crystals, without zero-point energy, spin–orbit coupling or a Hubbard U."}, "structure": {"cell": {"a": 3.347, "c": 12.163}, "sites": [["In", "2a", 0, 0, 0], ["Ga", "2c", "1/3", "2/3", 0.25], ["O", "2b", 0, 0, 0.25], ["O", "4f", "1/3", "2/3", 0.0874]], "relaxed_in": "revPBE+D3", "starting_structure": "a measured one from the Crystallography Open Database", "before_relaxation": {"space_group": "P6_3/mmc", "cell": {"a": 3.31, "c": 12.039}, "sites": [["In", "2a", 0, 0, 0], ["Ga", "2c", "1/3", "2/3", 0.25], ["O", "2b", 0, 0, 0.25], ["O", "4f", "1/3", "2/3", 0.0861]]}}, "values": {"volume_Å3_per_atom": 11.8, "density_g_per_cm3": 6.55, "formation_energy_eV_per_atom": -1.696, "band_gap_eV": 1.52, "least_direct_gap_eV": 1.75, "magnetic_order": "none"}, "measured": ["Measured at an unlisted temperature: a = 3.310 Å and c = 12.039 Å (Shannon and Prewitt, Journal of Inorganic and Nuclear Chemistry 30, 1389, 1968; COD 4031807). The relaxed volume is 3.3% larger. In the measured cell, the relaxed fractional coordinates put every atom within 0.02 Å of its measured place."], "notes_on_the_results": {"notes": ["Relaxed InGaO₃: space group P6_3/mmc, 10 atoms in the primitive cell, 11.80 Å³ per atom, 6.55 g/cm³", "Neighbours: In has 6 O at 2.21 Å [InO₆ octahedron, angles 81 to 99°]. Ga has 5 O (3 at 1.93 and 2 at 1.98 Å) [GaO₅ trigonal bipyramid]. O1 has 3 Ga at 1.93 Å. O2 has 1 Ga at 1.98 Å and 3 In at 2.21 Å. The shortest In–In distance is 3.35 Å, Ga–Ga 3.35 Å and In–Ga 3.60 Å.", "Formation energy: −1.696 eV per atom, from fcc In (space group Fm-3m, not its usual form), α-Ga (space group Cmce) and O₂ molecules.", "Magnetism: no moments survive from a start with parallel spins.", "Band gap (revPBE+D3): 1.52 eV, indirect, from a point near k = (0.25, 0, 0) to Γ. The least direct gap is 1.75 eV, at Γ. Here k is in the reciprocal axes of the conventional cell."]}, "run_times": {"this_calculation": ["revPBE+D3 single point, 2 runs (10 atoms): 5 s (98 k-points, spin-polarised) and 5 s (363 k-points) on 4 vCPUs (AMD EPYC).", "revPBE+D3 relaxation (10 atoms, 98 k-points, 5 steps): 7 s on 4 vCPUs (AMD EPYC).", "revPBE+D3 single point with band energies, 2 runs (10 atoms, 98 k-points): 4 s (bands at 13 k-points) and 7 s (bands at 58 k-points) on 4 vCPUs (AMD EPYC).", "s-dftd3, D3 dispersion energies at several volumes (10 atoms): 1 s on 4 vCPUs (Intel Xeon).", "Together these used 1.9 vCPU-minutes."]}}